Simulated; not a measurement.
{"formula": "KNb(PO4)2", "space_group": "C2/c", "property": "orbital make-up of the electronic states", "method": {"name": "r²SCAN, with Löwdin's projections of the states", "program": "our DFT code", "known_error": "In our tests on 61 crystals, our DFT code and VASP agreed within 0.05 eV on a centre and 1 point on a share nine times in ten, but another choice of orbitals often changes a share by 10 to 60% of itself, and typically moves a centre by 0.1 eV, or by 0.3 for an early metal's d and 0.7 for a metal's p."}, "notes": ["Our DFT code projects the states on free atoms' orbitals, made orthogonal by Löwdin's method, and our own script averages over energy, so counts and shares are approximate.", "A shell's centre is the mean energy of the middle 80% of its filled states, over all its element's atoms, and its marks are the means around their 10% and 90% points. Its count includes its share of the bonds, so a formally empty shell has one too.", "What a shell has below the lowest energy that is counted, as in the 2s bands of N, O and F, is left out, so its count can be short.", "Energies are from the valence-band top, and states are counted down to −12 eV, or −17 for K 3p. A shell may have gaps between its marks, so its centre is a mean and needn't be a level. Weight in a distant band can pull a mark far out, and the centre too.", "The shares of the highest filled and the lowest empty state are means over any states that are degenerate with them. Those within 0.3 eV can differ, since a flatter band nearby can outweigh that state.", "The rest of the states lies in shells that aren't named, such as most elements' outer s, or in no orbital, as between the atoms. Most metals' empty p shells aren't projected on, so their neighbours' counts and shares take in part of that weight.", "The remaining notes are on the crystal's structure and ground state.", "In a wide-gap oxide of Ti, V, Nb, Ta, Mo or W, the gap in r²SCAN is typically 0 to 15% below the measured edge of absorption, by our tests."], "caution": "The crystal's structure or ground state is in some doubt; see the notes after the results.", "structure": {"cell": {"a": 8.884, "b": 9.235, "c": 9.027, "beta": 112.51}, "sites": [["K", "4e", 0, 0.2411, 0.25], ["Nb", "4e", 0, 0.656, 0.25], ["P", "8f", 0.2397, 0.4341, 0.1294], ["O", "8f", 0.1032, 0.355, 0.9873], ["O", "8f", 0.1483, 0.4957, 0.7292], ["O", "8f", 0.1602, 0.1929, 0.7617], ["O", "8f", 0.165, 0.0375, 0.4227]], "relaxed_in": "r²SCAN", "starting_structure": "a calculated one from the Materials Cloud three-dimensional crystals database, as copied in the data set Massive Atomic Diversity"}, "values": {"filled_shells": {"K 3p": {"electrons_per_atom": 6.0, "centre_eV": -10.54, "lower_mark_eV": -10.6, "upper_mark_eV": -10.5}, "Nb 4d": {"electrons_per_atom": 2.5, "centre_eV": -4.56, "lower_mark_eV": -8.2, "upper_mark_eV": -1.7}, "P 3p": {"electrons_per_atom": 1.1, "centre_eV": -4.8, "lower_mark_eV": -7.1, "upper_mark_eV": -1.4}, "O 2p": {"electrons_per_atom": 5.0, "centre_eV": -2.7, "lower_mark_eV": -6.5, "upper_mark_eV": -0.3}}, "shares_within_0.3_eV_of_the_valence_band_top_percent": {"O 2p": 96, "P 3p": 2, "Nb 4d": 1, "the rest": 2}, "shares_within_0.3_eV_of_the_conduction_band_bottom_percent": {"Nb 4d": 70, "O 2p": 20, "P 3p": 3, "the rest": 7}, "shares_of_the_highest_filled_state_percent": {"O 2p": 96, "P 3p": 1, "Nb 4d": 1, "the rest": 2}, "shares_of_the_lowest_empty_state_percent": {"Nb 4d": 72, "O 2p": 16, "P 3p": 2, "the rest": 10}}, "ground_state": {"method": "r²SCAN", "program": "our DFT code", "energy_above_hull_meV_per_atom": 41, "magnetic_order": "none"}, "notes_on_the_results": {"notes": ["The highest energy at which K 3p holds most of the states is −10.44 eV, and the next band begins 1.45 eV above that.", "The remaining notes are on the crystal's structure and ground state.", "The crystal lies 41 meV per atom above another structure of this formula, one from OQMD in space group C2/m.", "Another structure of this formula, a measured one (COD 1530297) in space group P2_1/c, lies 33 meV per atom below the crystal."]}, "run_times": {"this_property": ["Our DFT code, r²SCAN single point with density of states (24 atoms, 48 k-points, 567-point k-mesh for the density of states): 38 s on 16 vCPUs (AMD EPYC)."]}}